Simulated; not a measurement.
{"formula": "Lu2Ti4O11", "space_group": "C2/c", "property": "point defect", "of": {"defect": "Sm on Lu's site"}, "method": {"name": "HSE06 supercell at one k-point, with the atoms held where r²SCAN left them after a search in PBEsol, and corrected for its size, with the 4f electrons of Sm held in the core, as many as Sm³⁺ has", "program": "VASP 6.6.1, with our DFT code for the band gap and the permittivities, and pydefect 0.10.1 for the correction", "known_error": "This sort of defect wasn't checked systematically, but donors' levels deeper than 0.1 eV were 0.3 eV from measured ones on average, and anion vacancies' 0.5 eV; any level at which the 4f shell of Sm gains or loses an electron is missing, and so is any charge that needs one."}, "notes": ["Charges from +2 to −2 were calculated, in a supercell of 102 atoms whose images lie 10.0 Å apart. There, at one mean-value k-point, away from Γ, VASP relaxed 17 defect structures with PBEsol, and then, with r²SCAN, the best at each charge that the defect held. A relaxation stops, often at its first step in the second functional, once it is predicted to gain under 4 meV more in the first or 8 meV in the second, and that gain is counted. One that runs out of steps may have up to 50 meV left. The size correction (after Kumagai and Oba) uses a static permittivity of 18 to 47 by axis.", "The 4f electrons of Sm are held in the core, so any band edge, level or trapping that they would bring is left out.", "An electron that might trap itself beside it wasn't sought. This Sm has no valence electron left to give once the defect's charge is 0, so at +2 the further holes are on the host's atoms. Only the nearest neighbours are listed, so longer bonds may be left out.", "In such a compound of Ti, HSE06's gap may be too wide as well as too narrow, and the levels' depths err with it.", "The remaining notes are on the crystal's structure and ground state.", "In a wide-gap oxide of Ti, V, Nb, Ta, Mo or W, the gap in r²SCAN is typically 0 to 15% below the measured edge of absorption, by our tests."], "caution": "Some of these results are doubtful; see the notes after them.", "structure": {"cell": {"a": 13.235, "b": 4.991, "c": 12.79, "beta": 111.08}, "sites": [["Lu", "8f", 0.1883, -0.0021, 0.1156], ["Ti", "8f", 0.0319, 0.4815, 0.4031], ["Ti", "8f", 0.1118, 0.0161, 0.8236], ["O", "4e", 0, 0.6819, 0.25], ["O", "8f", 0.0427, 0.1607, 0.1681], ["O", "8f", 0.0763, 0.3504, 0.5551], ["O", "8f", 0.1275, 0.2024, 0.9545], ["O", "8f", 0.1641, 0.3103, 0.39], ["O", "8f", 0.2202, 0.1539, 0.7885]], "relaxed_in": "r²SCAN", "starting_structure": "a guess, made by putting other elements into another crystal's structure, and relaxing or resizing it with learned potentials"}, "values": {"host_band_gap_eV": 4.81, "stable_charges": null, "transition_levels": [{"charges": "+2/0", "above_valence_band_eV": null, "below_conduction_band_eV": null}]}, "ground_state": {"method": "r²SCAN", "program": "our DFT code", "energy_above_hull_meV_per_atom": 5, "magnetic_order": "none"}, "notes_on_the_results": {"notes": ["VASP then ran HSE06 on three of the defect's structures and on the perfect cell, with the atoms held. Those are the states that were stable in r²SCAN or might become so, and the hybrid hasn't tested any other charge. The valence-band top is the perfect cell's highest level, moved by r²SCAN's step from its k-point to the true top, and the gap of 4.8 eV is HSE06's by our DFT code.", "The study in r²SCAN has these doubts. A hole traps itself beside it by 0.69 eV, and in the perfect crystal by 0.67 eV, so the defect hardly binds it, and the energy and levels at a charge of +1 aren't counted. Whether a charge more positive than 0 is stable isn't known, since that turns on an energy that this method can't give. The hybrid ran only on its structures, so a level beside a charge of +1 isn't settled here either.", "As the Fermi level rises through the gap, the defect's charge seems to go from +2 to 0. (+2/0) isn't settled, and came out 0.67 eV above the valence-band top and 4.13 eV below the conduction-band bottom. It takes more than one electron at once, but there the charge +1 lies 0.02 eV higher, so near that a negative U isn't shown. No negative state was found to be stable in the gap.", "Counting from the valence-band top, the study from r²SCAN's energies, in the same gap, has (+2/+1) unsettled at 0.32 eV; (+1/0) at 0.69 eV. That study's energy at a charge of +1 isn't plain r²SCAN's, whose self-interaction tends to spread a carrier. The trapped hole's energy is taken from its orbital, as calculated in the same structure without that carrier. Not all of that study's levels are settled.", "At a charge of 0, it has 6 O at 2.25 to 2.53 Å, where Lu had 6 O at 2.18 to 2.40 Å. At a charge of +2, it has 6 O at 2.23 to 2.48 Å, where Lu had 6 O at 2.18 to 2.40 Å, and one O atom has moved 1.0 Å off its site, and two O have formed a bond of 1.49 Å.", "At a charge of +2, HSE06 leaves a force of 1.0 eV/Å, net of any in the perfect cell, on an atom, so that state might gain up to some tenths of an eV by relaxing. With self-interaction taken out, the study in r²SCAN traps a hole 0.69 eV from the valence-band top, at a charge of +1. Methods can differ by half an eV or more on such a carrier, even on one structure."]}, "run_times": {"this_property": ["Our DFT code, r²SCAN single point (34 atoms, 30 k-points): 36 s on 4 vCPUs (Intel Xeon).", "Our DFT code, HSE06 single point with band energies (34 atoms, 25 k-points, bands at 5 k-points): 3.6 min on 16 vCPUs (AMD EPYC).", "Our DFT code, r²SCAN single point with band energies (34 atoms, 54 k-points, bands at 4 k-points): 7 s on 16 vCPUs (AMD EPYC).", "Our DFT code, r²SCAN DFPT Γ-point phonons, permittivity and Born charges with their ground state (34 atoms, 30 k-points, further k-points of its own for the field's response): 2.1 min on 16 vCPUs (AMD EPYC).", "pydefect, finite-size charge corrections, 23 runs: 2 to 7 s each on 4 vCPUs, summing to 71 s.", "Its runs, timed or not, include those on the perfect crystal, and the semilocal search for the defect's structures."]}}